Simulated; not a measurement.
{"formula": "Ta2Zn3Al3", "space_group": "Pmmm", "property": "Bader charges", "method": {"name": "r²SCAN, with Bader's analysis of the density", "program": "our DFT code", "known_error": "In our tests on over 100 crystals, our DFT code's and VASP's mean charges of an element differed by 0.01 e in the median, and by about 0.3 e at most, in perchlorates, where our DFT code's match a calculation with all the electrons."}, "notes": ["Sites are numbered by element in the order of the structure's list, and are given only where an element's atoms differ by 0.05 e or more.", "A Bader charge is not an oxidation state: in a salt it's usually smaller, and in an alloy it also counts how the atoms share the space.", "Our own script averages the atoms' charges, and gives any maximum of the density on a bond between two like atoms of a non-metal or metalloid to those atoms.", "Electrons between the atoms, as in an electride, count as an atom's unless the density has a maximum there.", "The values leave out spin–orbit coupling."], "values": {"mean_charges_e": {"Ta": -0.2, "Zn": -0.52, "Al": 0.66}, "charges_of_unlike_sites_e": {"Zn1": -0.42, "Zn2": -0.57, "Al1": 0.74, "Al2": 0.69, "Al3": 0.54}, "mean_basin_volumes_Å3": {"Ta": 19.8, "Zn": 15.4, "Al": 11.7}}, "structure": {"cell": {"a": 3.926, "b": 3.961, "c": 7.755}, "sites": [["Ta", "2q", 0, 0, 0.2515], ["Zn", "1e", 0, 0.5, 0], ["Zn", "2t", 0.5, 0.5, 0.2493], ["Al", "1b", 0.5, 0, 0], ["Al", "1d", 0.5, 0, 0.5], ["Al", "1g", 0, 0.5, 0.5]], "relaxed_in": "r²SCAN", "starting_structure": "a calculated one from the Alexandria database"}, "ground_state": {"method": "r²SCAN", "program": "our DFT code", "energy_above_hull_meV_per_atom": 70, "magnetic_order": "none"}, "run_times": {"this_property": ["Our DFT code, r²SCAN single point with Bader charges (8 atoms, 800 k-points): 39 s on 4 vCPUs (AMD EPYC)."]}}